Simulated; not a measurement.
{"formula": "Y2Mg3Pd2", "space_group": "C2/m", "property": "Bader charges", "method": {"name": "r²SCAN, with Bader's analysis of the density", "program": "our DFT code", "known_error": "In our tests on over 100 crystals, our DFT code's and VASP's mean charges of an element differed by 0.01 e in the median, and by about 0.3 e at most, in perchlorates, where our DFT code's match a calculation with all the electrons."}, "notes": ["Sites are numbered by element in the order of the structure's list, and are given only where an element's atoms differ by 0.05 e or more.", "A Bader charge is not an oxidation state: in a salt it's usually smaller, and in an alloy it also counts how the atoms share the space.", "Our own script averages the atoms' charges, and gives any maximum of the density on a bond between two like atoms of a non-metal or metalloid to those atoms.", "Electrons between the atoms, as in an electride, count as an atom's unless the density has a maximum there."], "structure": {"cell": {"a": 10.297, "b": 4.028, "c": 7.569, "beta": 96.12}, "sites": [["Y", "4i", 0.376, 0, 0.6417], ["Mg", "2a", 0, 0, 0], ["Mg", "4i", 0.3139, 0, 0.1365], ["Pd", "4i", 0.0918, 0, 0.6503]], "relaxed_in": "r²SCAN", "starting_structure": "a calculated one from the Alexandria database"}, "values": {"mean_charges_e": {"Y": 1.57, "Mg": 0.76, "Pd": -2.7}, "charges_of_unlike_sites_e": {"Mg1": 0.64, "Mg2": 0.81}, "mean_basin_volumes_Å3": {"Y": 17.8, "Mg": 14.9, "Pd": 37.9}}, "ground_state": {"method": "r²SCAN", "program": "our DFT code", "energy_above_hull_meV_per_atom": 45, "magnetic_order": "none"}, "notes_on_the_results": {"notes": ["The remaining notes are on the crystal's structure and ground state.", "Another structure of this formula, one from Alexandria in space group C2/m too but with its atoms arranged differently, lies 39 meV per atom below the crystal."]}, "run_times": {"this_property": ["Our DFT code, r²SCAN single point with Bader charges (7 atoms, 600 k-points): 6 s on 16 vCPUs (AMD EPYC)."]}}